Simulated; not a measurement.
{"formula": "Cu2HgGeSe3S", "space_group": "Cm", "property": "Seebeck coefficient against doping and temperature", "of": {"carriers": "electrons"}, "method": {"name": "Boltzmann equation at a constant relaxation time, on r²SCAN's bands with spin–orbit coupling", "program": "The DFT code and BoltzTraP2 26.3.1", "known_error": "In our tests on six undoped semimetals at 300 K, it had the wrong sign in four, and missed the measured coefficients by 9 to 177 μV/K. In later tests with the DFT code on ScAs and WSi₂, whose bands overlap by over 1 eV, it had the right signs, and missed their small coefficients by up to 7 μV/K. In our tests on 18 doped crystals with gaps under 1 eV in r²SCAN, it missed 76 measured coefficients by 24 μV/K in the median, and nine in ten by under 100."}, "notes": ["BoltzTraP2 interpolated the bands from 532 k-points that symmetry leaves distinct, and misses further points near the edges by about 3 meV.", "The undoped values hang on the gap, and the coefficient above all on the assumption that electrons and holes have the same relaxation time.", "Each mass is that of one parabolic band with as many electrons and the same conductivity or Seebeck coefficient. Those are of the electrons alone, and count the undoped crystal's own among them.", "The values without an axis are for grains of all orientations side by side. In so low a symmetry the axes are the conductivity's principal ones, which are found anew at each doping and temperature.", "While one sign of carrier conducts, the coefficient depends on how the relaxation time changes with energy, and not on its length. The second set of values has scattering in proportion to the density of states, which in doped crystals missed measurements by more, nearly always falling short, and sometimes had the wrong sign.", "Doping only moves the Fermi level in the static crystal's bands, which is crude at 10²¹ per cm³. Phonon drag and polarons are left out, and whether the crystal can be so doped or so heated isn't calculated.", "The remaining notes are on the crystal's structure and ground state.", "r²SCAN puts Cu's and Ag's filled d levels too high, so such a compound's gap is typically 0.6 to 1.1 eV too narrow, and can close."], "caution": "Some of these results are doubtful; see the notes after them.", "values": {"net_doping_per_cm3": [1e+18, 1e+19, 1e+20, 1e+21], "seebeck_coefficient_microvolt_per_K": {"300 K": [-95, -58, -54, null], "600 K": [-70, -103, -97, null], "900 K": [-77, -102, -132, null]}, "seebeck_coefficient_with_scattering_by_density_of_states_microvolt_per_K": {"300 K": [-58, -6, 3, null], "600 K": [-46, -21, 18, null], "900 K": [-33, -24, 14, null]}, "seebeck_coefficient_by_axis_microvolt_per_K": {"best conducting": {"300 K": [-79, -54, -57, null], "600 K": [-48, -90, -102, null], "900 K": [-52, -80, -137, null]}, "second": {"300 K": [-104, -59, -56, null], "600 K": [-80, -110, -101, null], "900 K": [-89, -114, -136, null]}, "third": {"300 K": [-108, -61, -47, null], "600 K": [-86, -113, -87, null], "900 K": [-93, -115, -119, null]}}, "conductivity_over_relaxation_time_1e18_per_ohm_m_s": {"300 K": [0.54, 2.2, 11, null], "600 K": [1.5, 2.3, 11, null], "900 K": [3.3, 3.7, 11, null]}, "conductivity_over_relaxation_time_by_axis_1e18_per_ohm_m_s": {"best conducting": {"300 K": [0.68, 2.4, 12, null], "600 K": [1.8, 2.5, 12, null], "900 K": [3.6, 3.9, 11, null]}, "second": {"300 K": [0.51, 2.1, 12, null], "600 K": [1.5, 2.2, 11, null], "900 K": [3.3, 3.7, 11, null]}, "third": {"300 K": [0.44, 1.9, 10, null], "600 K": [1.3, 2.1, 10, null], "900 K": [3.0, 3.4, 9.6, null]}}, "undoped_seebeck_coefficient_microvolt_per_K": {"300 K": -77, "600 K": -62, "900 K": -73}, "undoped_seebeck_coefficient_with_scattering_by_density_of_states_microvolt_per_K": {"300 K": -79, "600 K": -49, "900 K": -34}, "undoped_seebeck_coefficient_by_axis_microvolt_per_K": {"best conducting": {"300 K": -51, "600 K": -40, "900 K": -48}, "second": {"300 K": -93, "600 K": -73, "900 K": -85}, "third": {"300 K": -100, "600 K": -80, "900 K": -90}}, "undoped_conductivity_over_relaxation_time_1e18_per_ohm_m_s": {"300 K": 0.42, "600 K": 1.5, "900 K": 3.3}, "undoped_conductivity_over_relaxation_time_by_axis_1e18_per_ohm_m_s": {"best conducting": {"300 K": 0.55, "600 K": 1.7, "900 K": 3.6}, "second": {"300 K": 0.39, "600 K": 1.4, "900 K": 3.3}, "third": {"300 K": 0.34, "600 K": 1.3, "900 K": 3.0}}, "undoped_carriers_of_each_sign_per_cm3": {"300 K": 1.1e+18, "600 K": 5.9e+18, "900 K": 1.8e+19}, "fermi_level_above_the_conduction_band_bottom_eV": {"300 K": [0.06, 0.19, 0.43, null], "600 K": [0.12, 0.17, 0.41, null], "900 K": [0.17, 0.19, 0.37, null]}, "conductivity_mass_in_electron_masses": {"300 K": [0.084, 0.13, 0.25, null], "600 K": [0.13, 0.15, 0.25, null], "900 K": [0.19, 0.2, 0.27, null]}, "seebeck_mass_in_electron_masses": {"300 K": [0.062, 0.091, 0.39, null], "600 K": [0.099, 0.12, 0.37, null], "900 K": [0.19, 0.21, 0.38, null]}, "highest_power_factor_over_relaxation_time_1e10_W_per_m_K2_s": {"300 K": 3.5, "600 K": 12, "900 K": 23}, "doping_at_that_power_factor_per_cm3": {"300 K": 2e+20, "600 K": 2e+20, "900 K": 2e+20}, "seebeck_coefficient_at_that_power_factor_microvolt_per_K": {"300 K": -46, "600 K": -79, "900 K": -105}, "with_a_coefficient_of_at_least_100_microvolt_per_K": {"highest_power_factor_over_relaxation_time_1e10_W_per_m_K2_s": {"600 K": 9.6}, "doping_at_that_power_factor_per_cm3": {"600 K": 8e+19}, "seebeck_coefficient_at_that_power_factor_microvolt_per_K": {"600 K": -100}}, "gap_of_these_bands_eV": 0.03}, "structure": {"cell": {"a": 8.075, "b": 8.102, "c": 6.767, "beta": 126.16}, "sites": [["Cu", "4b", 0, 0.2353, 0], ["Hg", "2a", 0.4936, 0, 0.4832], ["Ge", "2a", 0.9997, 0, 0.481], ["Se", "2a", 0.631, 0, 0.2065], ["Se", "4b", 0.1321, 0.2291, 0.7593], ["S", "2a", 0.0923, 0, 0.2219]], "relaxed_in": "r²SCAN", "starting_structure": "a calculated one from the Open Quantum Materials Database"}, "ground_state": {"method": "r²SCAN", "program": "dft", "energy_above_hull_meV_per_atom": 11, "magnetic_order": "none"}, "notes_on_the_results": {"notes": ["The undoped crystal's own electrons and holes change the coefficient by 10 μV/K or more up to 10¹⁸ per cm³ at 300 K, up to 10¹⁹ at 600 K and up to 10¹⁹ at 900 K, and the second set's often at heavier doping and lower temperature too. Those values hang on the gap, and on giving electrons and holes the same relaxation time. r²SCAN usually makes a gap too narrow. HSE06 gives these bands a gap of 0.58 eV.", "The bands have a gap of 0.03 eV, against a gap or overlap of under 0.05 eV without spin–orbit coupling. A narrow gap or an overlap can change much with the method, and these results with it.", "Within 0.3 eV of their bottom, the conduction bands have minima at Γ (one valley).", "If the real crystal has a gap, even HSE06 may leave it too narrow or closed, since the structure was relaxed without one, which can move the bonds that set it.", "A null Seebeck coefficient at one doping is where the Fermi level would lie over 0.5 eV beyond the gap, which wasn't calculated.", "The highest power factor is sought among the dopings of 10¹⁷ to 10²¹ per cm³ that give the coefficient the carriers' own sign, and leave the Fermi level within 0.5 eV of the gap. At 600 and 900 K it is still rising at one of those limits. At 300 and 600 K its coefficient is under 100 μV/K in size, so the carriers' own conduction of heat would leave a poor thermoelectric."]}, "run_times": {"this_property": ["r²SCAN+SOC single point with band energies, 4 runs (8 atoms, 294 k-points): from 49 s (bands at 34 k-points) to 1.8 min (bands at 231 k-points) on 16 vCPUs (AMD EPYC), summing to 5.2 min.", "BoltzTraP2, band interpolation and Boltzmann transport (8 atoms, 10 bands, 532 irreducible k-points): 40 s on 4 vCPUs (AMD EPYC).", "BoltzTraP2, band interpolation and search for valleys (8 atoms, 10 bands, 532 irreducible k-points): 32 s on 4 vCPUs (AMD EPYC).", "Together these used 89 vCPU-minutes."]}}